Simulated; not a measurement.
{"formula": "MgMnBr6", "space_group": "P-31m", "property": "refractive index and optical absorption", "method": {"name": "r²SCAN+U+rVV10 by independent particles, moved to HSE06's gap, without excitons, local fields, phonons or spin–orbit coupling", "program": "dft", "known_error": "We have no test on magnets, and in our tests on 54 other crystals with direct gaps over 1.2 eV, it missed the refractive index measured below the gap by 3% on average."}, "notes": ["HSE06 can hold up moments and open a false gap in a compound that is really a metal, as many with one d electron or a mixed valence are.", "The onsets share the error of HSE06's gap. In our tests on 44 magnetic insulators of 3d metals, HSE06 missed the measured gap, mostly an edge of absorption, by 0.7 eV on average, and was usually too wide.", "Coordinates of k are in the reciprocal axes of the conventional cell.", "The remaining notes are on the crystal's structure and ground state.", "In our tests on five chlorides and bromides, the gap in r²SCAN with a U was up to 1.5 eV too narrow.", "r²SCAN+U+rVV10 can choose the wrong magnetic order, or give one to a crystal that really has none."], "caution": "Some of these results are doubtful; see the notes after them.", "structure": {"cell": {"a": 6.443, "c": 6.381}, "sites": [["Mg", "1a", 0, 0, 0], ["Mn", "1b", 0, 0, 0.5], ["Br", "6k", 0.3108, 0, 0.2697]], "relaxed_in": "r²SCAN+U+rVV10 (U = 1.7 eV on Mn)", "starting_structure": "a calculated one from the Alexandria database"}, "values": {"refractive_index_at_long_wavelengths": 2.41, "electronic_permittivity": 5.81, "refractive_index_at_589_nm": 1.82, "refractive_index_at_589_nm_by_polarisation": {"across c": 1.58, "along c": 2.29}, "birefringence_at_long_wavelengths": 0.062, "birefringence_at_589_nm": 0.707, "abbe_number": null, "onset_of_direct_absorption_at_1_per_μm_eV": 1.37, "onset_above_band_gap_eV": 0.29, "onset_of_direct_absorption_at_10_per_μm_eV": 1.49, "direct_absorption_at_589_nm_per_μm": 32, "efficiency_of_an_ideal_solar_cell_0.5_μm_thick_by_direct_absorption_percent": 24.5}, "ground_state": {"method": "r²SCAN+U+rVV10", "program": "dft", "energy_above_hull_meV_per_atom": 131, "magnetic_order": "ferromagnetic"}, "notes_on_the_results": {"notes": ["Every transition is moved up by 0.74 eV, which makes the least direct gap 1.31 eV, as in HSE06. The band gap in HSE06 is 1.07 eV, and without phonons nothing is absorbed between the two.", "The transition across r²SCAN+U+rVV10's least direct gap, at a point near k = (0.34, 0.33, 0.26), is weak: its Kane energy 2|p|²/m is 0.01 eV, as a mean over polarisations (0.02 across c and 0.00 along c). That is summed over the 2 transitions within about 0.03 eV of the lowest. The first transition at that point whose mean Kane energy is 1 eV or more lies 2.23 eV higher.", "Some polarisation reaches 1 per μm at 1.33 eV, and at 1.44 eV all of them do, a spread of 0.11 eV. By axis, it is first reached at 1.33 eV across c and 1.44 eV along c.", "Up to 8 eV, the mean ε₂, smoothed by 0.1 eV, has peaks of 8.0 at 2.0 eV, 2.3 at 3.2 eV, 5.0 at 4.1 eV and 1.3 at 6.3 eV.", "Light of 589 nm lies above the direct gap, so the index there is the real part of a complex one, which we haven't tested and which can change fast with the wavelength. The mean index doesn't rise from 656 nm to 486, where it is 3.14 and 1.70, so it has no Abbe number.", "Sunlight (AM1.5G) offers 44.8 mA/cm² above the band gap of 1.07 eV, of which a film 500 nm thick on a mirror, with no reflection at its front, absorbs 34.3 by direct transitions. With only the radiative loss of a perfect absorber with that gap, a film's efficiency would be 24.5%. That is as uncertain as the absorption near the edge.", "The shift exceeds the gap that it corrects, so the strength of the absorption near the edge is uncertain. Where that absorption is strong, the index is uncertain too, even at long wavelengths. In a magnet one shift for all transitions is crude, and those within an ion's own shell, which colour many such crystals, are missing. Local fields would lower the index and the absorption most for light polarised perpendicular to its chains.", "The remaining notes are on the crystal's structure and ground state.", "The crystal's relaxation began in space group C2/m with 8 atoms in the primitive cell, and ended within 0.03 Å of the higher symmetry of space group P-31m."]}, "run_times": {"this_property": ["HSE06 single point with band energies (8 atoms, 32 k-points, bands at 4 k-points, spin-polarised): 28 s on 16 vCPUs (Intel Xeon).", "r²SCAN+U+rVV10 single point with independent-particle optics (8 atoms, 192 k-points, 48-point k-mesh for the optics, 82 bands, k·p interpolation between the k-points, spin-polarised): 18 s on 16 vCPUs (AMD EPYC).", "r²SCAN+U+rVV10 single point with independent-particle optics (8 atoms, 192 k-points, 1 k-point for the optics, 19 empty bands, spin-polarised): 17 s on 16 vCPUs (AMD EPYC).", "Together these used 17 vCPU-minutes."]}}